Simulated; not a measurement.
{"formula": "Hf2PdPt9", "space_group": "P4/mmm", "property": "relaxed structure and formation energy", "method": {"name": "r²SCAN", "program": "our DFT code", "known_error": "On alloys and other crystals with few anions or none in our tests, it missed measured formation enthalpies by 0.05 eV per atom and volumes by 1.5% on average. Its competing phases and elements may have used any of our builds. Put on one zero, their energies agreed within 0.13 meV per atom in nine of ten, but about one magnetic run in fifty ended in another state."}, "notes": ["A learned potential took the relaxation's first steps, and DFT finished it. No distortion of lower symmetry was looked for, except any that an order of spins or orbitals brings, so the crystal may be unstable against one.", "The values with spin–orbit coupling rest on a further run, with no atom moved. All the others leave it out. In our tests on six compounds, our DFT code and VASP differed by 0.01 eV per atom on average in the coupling's effect on the formation energy.", "The hull is built from a list of measured and predicted phases of these elements, in the same method. Most of those were relaxed by a learned potential and then loosely by DFT, which in a few left the potential's cell as it was.", "In our tests the cohesive energies of 22 transition metals missed by 0.4 eV per atom on average, and a compound carries its elements' errors in proportion.", "The states at the Fermi level are averaged over about 0.1 eV.", "A label such as Pt1 counts that element's sites, in the structure's order.", "The formation energy is relative to hcp Hf, fcc Pd (ferromagnetic in r²SCAN, unlike the real metal; the moments lower that metal by about 10 meV per Pd atom) and fcc Pt.", "Our list of phases has no other structure of this formula, so none was compared."], "structure": {"cell": {"a": 3.984, "c": 11.941}, "sites": [["Hf", "2g", 0, 0, 0.3275], ["Pd", "1a", 0, 0, 0], ["Pt", "1c", 0.5, 0.5, 0], ["Pt", "2e", 0, 0.5, 0.5], ["Pt", "2h", 0.5, 0.5, 0.3338], ["Pt", "4i", 0, 0.5, 0.1674]], "relaxed_in": "r²SCAN", "before_relaxation": {"source": "a calculated one from the Alexandria database", "space_group": "P4/mmm", "cell": {"a": 4.005, "c": 12.068}, "sites": [["Hf", "2g", 0, 0, 0.3281], ["Pd", "1a", 0, 0, 0], ["Pt", "1c", 0.5, 0.5, 0], ["Pt", "2e", 0, 0.5, 0.5], ["Pt", "2h", 0.5, 0.5, 0.3344], ["Pt", "4i", 0, 0.5, 0.1683]]}}, "values": {"formation_energy_eV_per_atom": -0.786, "energy_above_hull_meV_per_atom": 5, "cohesive_energy_eV_per_atom": 6.45, "band_gap_eV": 0.0, "states_at_fermi_level_per_eV_per_atom": 0.8, "unenhanced_sommerfeld_coefficient_mJ_per_K2_per_mol_of_atoms": 1.9, "density_g_per_cm3": 19.44, "volume_Å3_per_atom": 15.8, "magnetic_order": "none", "formation_energy_with_spin_orbit_eV_per_atom": -0.768, "band_gap_with_spin_orbit_eV": 0.0, "states_at_fermi_level_with_spin_orbit_per_eV_per_atom": 0.73, "dimensions_of_bonding": 3, "is_polar": false, "nearest_neighbours_Å": {"Hf–Pt": 2.76, "Pt–Pt": 2.81, "Pd–Pt": 2.82}, "neighbours": {"Hf": "12 Pt (4 at 2.76, 4 at 2.82 and 4 at 2.87 Å) [cuboctahedron]", "Pd": "12 Pt at 2.82 Å [cuboctahedron]", "Pt1": "4 Pd at 2.82 Å and 8 Pt at 2.82 Å [cuboctahedron]", "Pt2": "8 Pt (4 at 2.81 and 4 at 2.82 Å) and 4 Hf at 2.87 Å [cuboctahedron]", "Pt3": "8 Pt at 2.81 Å and 4 Hf at 2.82 Å [cuboctahedron]", "Pt4": "2 Hf at 2.76 Å, 8 Pt (2 at 2.81 and 6 at 2.82 Å) and 2 Pd at 2.82 Å [cuboctahedron]"}, "shortest_distances_of_other_pairs_Å": {"Hf–Pd": 3.91, "Hf–Hf": 3.98, "Pd–Pd": 3.98}, "lowest_mixture_of_other_formulas": [{"formula": "HfPdPt6", "space_group": "P4/mmm", "share_of_atoms": 0.667, "formation_energy_eV_per_atom": -0.613, "structure_is_from": "Alexandria"}, {"formula": "HfPt3", "space_group": "P6_3/mmc", "share_of_atoms": 0.333, "formation_energy_eV_per_atom": -1.15, "structure_is_from": "the Materials Project"}], "energy_above_that_mixture_meV_per_atom": 5}, "notes_on_the_results": {"notes": ["The relaxed crystal is itself among the listed phases, one from Alexandria.", "No lower state came from starting with parallel or opposed spins."]}, "run_times": {"relaxation_and_ground_state": ["The learned potential PET-MAD, first guess at the structure, which DFT may not use (12 atoms): 9 s on 4 vCPUs (Intel Xeon).", "Our DFT code, r²SCAN single point, 10 runs (12 atoms): from 10 s (243 k-points, light settings) to 29 s (243 k-points, spin-polarised, light settings) on 4 vCPUs (AMD EPYC), summing to 2.7 min.", "Our DFT code, r²SCAN single point, 3 runs (spin-polarised, light settings): from 15 s (12 atoms, 243 k-points) to 34 s (24 atoms, 100 k-points) on 16 vCPUs, summing to 72 s.", "Our DFT code, r²SCAN relaxation, 2 runs (12 atoms, 5 steps): 12 s (486 k-points) and 15 s (196 k-points) on 16 vCPUs (Intel Xeon).", "Our DFT code, r²SCAN single point with band energies (12 atoms, 256 k-points, bands at 126 k-points): 15 s on 16 vCPUs (Intel Xeon).", "Our DFT code, r²SCAN single point with density of states (12 atoms, 150 k-points, 1,200-point k-mesh for the density of states): 20 s on 16 vCPUs (Intel Xeon).", "Our DFT code, r²SCAN+SOC single point with density of states (12 atoms, 150 k-points, 1,200-point k-mesh for the density of states): 66 s on 16 vCPUs (Intel Xeon).", "Together these used 65 vCPU-minutes."]}}